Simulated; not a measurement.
{"property": "formation energy and charge levels of a defect in a 2D semiconductor or insulator", "host": "monolayer h-BN (honeycomb)", "formula": "BN", "defect": "Rh on a site of B", "symbol": "Rh_B", "series": ["Atoms on a site of B, in monolayer h-BN, with what is put in changing", "Monolayers with Rh on the site of a cation, with the host changing"], "method": "Plane-wave PAW DFT in our DFT code, on a free-standing monolayer that repeats only in its plane, with no symmetry and no vibrations. r²SCAN+rVV10 made 69 rough relaxations in a cell of 50 sites at one k-point, from different sites, remade bonds, random moves and net spins, and from the lowest neutral shapes among 120 relaxations in a learned potential. The search had no starts from the learned potential PET-MAD. In 3,051 other cases its starts gave a neutral form over 0.1 eV (4% of a typical gap) below the other first starts' in 1.0%, and such a form of another defect in 2.4%. That test covered only neutral states. r²SCAN+rVV10 relaxed the lowest few at each charge in the main cell of 162 sites at Γ, and HSE06, which has no dispersion here, relaxed the lowest few of those, and each charge's shape at the next. r²SCAN+rVV10 also tried HSE06's lowest. rev-vdW-DF2 relaxed only r²SCAN+rVV10's lowest, or failing that HSE06's. Each of these three functionals has its own lattice, which is held. Forces were brought under 0.025 eV/Å. The charges from −2 to +2 were tried. The screened hybrid is a single point on HSE06's structure. It is r²SCAN with a share of exact exchange that follows the sheet's calculated screening, from 18% at short range to 100% at long range. Spin–orbit coupling is only in the values that name it, which are single points with any moment along the normal. Each listed charge's lowest state in the main cell was tested by our DFT code's search for lower electronic states. A charged cell is corrected to a lone defect by our own form of the dielectric-slab correction (after Komsa and others, Phys. Rev. X 4, 031044), with r²SCAN+rVV10's static polarisabilities and the far atoms' potentials.", "lab_check_and_known_error": "This kind missed its lab check for levels, sites and ionisation energies, and passed it for the type of doping. The levels were measured by tunnelling in Mo and W dichalcogenides on substrates, while these sheets are free, and are themselves uncertain by 0.1 to 0.35 eV. With spin–orbit shifts added, HSE06's one-electron levels missed 21 measured depths by 0.30 eV on average (14% of the gap, against a mark of 10%), mostly by being shallower, and ordered 87% of clearly different pairs rightly. Its charge transition levels missed 12 by 0.29 eV (15%), the screened hybrid's by 0.27 (14%), and both ordered only 55% rightly. HSE06 had the measured type of doping in 24 of 26 cases, and the site, shape or spin in 10 of 14, some of them measured on thicker crystals, and two hosts' ionisation energies missed by 3% on average. Before doubtful measurements were set aside those were 25 of 29, 10 of 15 and, for three hosts, 6%. No formation energy was checked against a measurement. In r²SCAN+rVV10, and mostly in Mo and W dichalcogenides, a cell about twice as large moved formation energies and levels by 0.02 eV on average (under 1% of the mean energy or gap), though a shallow carrier's can move by 0.2. In that functional VASP repeated 49 formation energies to 0.02 eV on average (0.7% of their mean size), and 99 levels to under 0.01 eV (0.3% of the gap). In 59 cases from across this kind, a search with three times the starts found an HSE06 state that was over 0.1 eV lower (4% of a typical gap) at 10 of 195 charges, by up to 0.85 eV, though at none in a Mo or W dichalcogenide.", "definitions": "A defect counts as named while its guests stay near their sites and no other atom leaves its own by most of a bond. Other defects of the same atoms, such as swaps, weren't searched in full. Charge transition levels are thermodynamic, between the lowest shapes and spins found at each charge, and include the weakly screened energy of charging a sheet in vacuum. Of the band gaps, only the screened hybrid's and G₀W₀'s have that energy too, so a level just beyond another method's edge (a negative depth) can be inside a free sheet's gap. The screened hybrid's depths can be a few tenths of an eV too large, as its gap is mostly wider than G₀W₀'s and lacks spin–orbit coupling. A substrate or a dielectric would narrow the gap, and make donors and acceptors shallower. A carrier spreads over the cell if its mean weight on the outer half of the atoms is over 60% of that on all. A charge that is only such a carrier isn't counted, and a method that doesn't hold a charge has no value for its levels. A defect that is positive at mid-gap acts as a donor, and one that is negative as an acceptor, while a neutral one may still be a deep trap. There two charges are given where a level lies within 0.1 eV, and a neutral defect's spread carrier counts as given up. The screening length is 2π times the in-plane polarisability. One-electron levels are Kohn–Sham eigenvalues above that method's valence band, aligned by the far atoms with no charge correction. They're among the ten bands on either side of the last filled one, less those that spread over the cell. Without spin or spin–orbit coupling each holds two electrons. HSE06's solid reservoirs have r²SCAN+rVV10's cells, which are scaled to its own minimum unless they hold layers, chains or molecules. In a limit that is rich in one of the host's elements, the monolayer sets the other's, and no further compound is considered. A method in which the monolayer is unstable against its elements has no such limits. Heights count from the bent sheet, and nearest atoms are in Å from the defect's middle, with z along the normal. Moments are Hirshfeld's. A small v is a vacancy.", "notes": ["The bottom of this sheet's conduction band is a weakly bound state near the vacuum level, so depths from it are less sure.", "HSE06 suits metals poorly, so its formation energies that rest on metallic Rh are less sure, though the levels don't rest on that. In HSE06, r²SCAN+rVV10 and rev-vdW-DF2 that metal has a cohesion of about 4.4, 5.8 and 6.1 eV an atom.", "Rh_B(+1) bends or strains the whole cell, so its energy depends on the cell's size.", "Rh_B(-1) bends or strains the whole cell, so its energy depends on the cell's size.", "At the charge +2, HSE06 didn't hold a further hole at the defect.", "At the charge -2, HSE06 didn't hold a further electron at the defect."], "host_values": {"lattice_constants_Å": {"HSE06": [2.495], "r²SCAN+rVV10": [2.499], "rev-vdW-DF2": [2.509]}, "bonds_in_HSE06_Å": {"B–N": [1.44]}, "band_gap_eV": {"HSE06": 5.67, "screened hybrid": 7.72, "r²SCAN+rVV10": 5.21, "rev-vdW-DF2": 4.36, "r²SCAN+rVV10 with spin–orbit coupling": 5.21, "G₀W₀ from r²SCAN, on HSE06's structure": 7.34}, "valence_band_from_the_vacuum_eV": {"HSE06": -6.57, "screened hybrid": -7.85, "r²SCAN+rVV10": -6.04, "rev-vdW-DF2": -5.97, "r²SCAN+rVV10 with spin–orbit coupling": -6.04}, "static_screening_length_in_r²SCAN+rVV10_Å": 8.6, "formation_energy_eV_per_formula_unit": {"HSE06": -2.67, "r²SCAN+rVV10": -2.69, "rev-vdW-DF2": -2.55}}, "formation_energy_when_neutral_eV": {"caution": "Some of these results are doubtful; see the notes after them.", "from fcc Rh and α-B": {"HSE06": 6.75, "r²SCAN+rVV10": 7.34, "rev-vdW-DF2": 7.16}, "on the two limits": "They are lower bounds, since a guest's own compounds with the host's elements may form first, which can raise them by several eV.", "B-rich, with Rh from fcc Rh": {"HSE06": 6.75, "r²SCAN+rVV10": 7.34, "rev-vdW-DF2": 7.16}, "N-rich, with Rh from fcc Rh": {"HSE06": 4.08, "r²SCAN+rVV10": 4.65, "rev-vdW-DF2": 4.61}, "notes_on_the_results": {"caution": ["The defect bends or strains the whole cell, so its energies depend on the cell's size, and a substrate would change them."]}}, "charge_with_the_Fermi_level_at_mid_gap": {"HSE06": "0", "screened hybrid": "0", "r²SCAN+rVV10": "0", "rev-vdW-DF2": "0"}, "charges_stable_within_the_gap": {"HSE06": [0, -1], "screened hybrid": [1, 0, -1]}, "charge_transition_levels": [{"transition": "(+1/0)", "from_the_vacuum_eV": {"HSE06": -6.82, "screened hybrid": -6.98, "r²SCAN+rVV10": -6.41}, "above_the_valence_band_eV": {"HSE06": -0.25, "screened hybrid": 0.86, "r²SCAN+rVV10": -0.37}, "below_the_conduction_band_eV": {"HSE06": 5.92, "screened hybrid": 6.86, "r²SCAN+rVV10": 5.57}}, {"transition": "(0/-1)", "from_the_vacuum_eV": {"HSE06": -2.08, "screened hybrid": -2.17, "r²SCAN+rVV10": -2.0, "rev-vdW-DF2": -2.2, "r²SCAN+rVV10 with spin–orbit coupling": -2.0}, "above_the_valence_band_eV": {"HSE06": 4.49, "screened hybrid": 5.67, "r²SCAN+rVV10": 4.04, "rev-vdW-DF2": 3.77, "r²SCAN+rVV10 with spin–orbit coupling": 4.04}, "below_the_conduction_band_eV": {"HSE06": 1.18, "screened hybrid": 2.05, "r²SCAN+rVV10": 1.17, "rev-vdW-DF2": 0.59, "r²SCAN+rVV10 with spin–orbit coupling": 1.16}}], "agreement_of_the_methods": "HSE06, r²SCAN+rVV10 and rev-vdW-DF2 agree on the sign of the formation energy from the elements, and span 0.59 eV, or 8% of the largest. HSE06, screened hybrid, r²SCAN+rVV10 and rev-vdW-DF2 agree on its charge at mid-gap. From the vacuum, the 3 functionals' (+1/0) levels span 0.57 eV, or 10% of HSE06's gap. From the vacuum, the 4 functionals' (0/-1) levels span 0.20 eV, or 4% of HSE06's gap.", "states": [{"charge": 1, "method": "HSE06", "net_spin_μB": 1, "structure": "One Rh lies 1.15 Å along the normal from a site of B, with 3 N at 1.86 Å. The sheet bends by 0.8 Å across the cell.", "largest_moments_μB": ["Rh 0.50", "N 0.10", "N 0.10", "N 0.10"], "Bader_charges_e": ["Rh +1.10"], "one_electron_levels_in_the_gap_eV": {"HSE06": ["2.18 (×2): up, empty, 53% on Rh, 39% on N, 8% on B", "3.70: up, empty, 67% on Rh, 22% on N, 11% on B", "5.56: up, empty, 76% on B, 24% on N", "0.29: down, empty, 47% on Rh, 46% on N, 7% on B", "2.37 (×2): down, empty, 53% on Rh, 39% on N, 8% on B", "4.02: down, empty, 63% on Rh, 24% on N, 13% on B", "5.54: down, empty, 76% on B, 24% on N"]}, "charge_correction_eV": 0.94, "nearest_atoms": ["Rh 0.00 0.00 -1.89", "N -1.39 -0.80 -0.94", "N 0.00 1.61 -0.94", "N 1.39 -0.80 -0.94", "B 2.56 0.00 -0.64", "B 1.28 2.21 -0.64", "B -2.56 0.00 -0.64", "B -1.27 -2.22 -0.64", "B -1.28 2.21 -0.64", "B 1.28 -2.21 -0.64", "N 2.51 1.45 -0.61", "N -2.51 1.45 -0.61", "N 0.00 -2.89 -0.61"]}, {"charge": 0, "method": "HSE06", "net_spin_μB": 0, "structure": "One Rh lies 1.19 Å along the normal from a site of B, with 3 N at 1.89 Å. The sheet bends by 0.8 Å across the cell.", "Bader_charges_e": ["Rh +0.94"], "one_electron_levels_in_the_gap_eV": {"HSE06": ["0.25 (×2): filled, 62% on N, 26% on Rh, 12% on B", "0.53: filled, 48% on N, 44% on Rh, 8% on B", "3.97 (×2): empty, 57% on Rh, 35% on N, 8% on B", "4.91: empty, 61% on Rh, 24% on N, 15% on B"], "r²SCAN+rVV10 with spin–orbit coupling": ["0.43 (×2): filled", "0.52 (×2): filled", "0.77 (×2): filled", "2.94 (×2): empty", "3.01 (×2): empty", "4.32 (×2): empty"]}, "nearest_atoms": ["Rh 0.00 0.00 1.96", "N 0.00 1.62 1.00", "N 1.41 -0.81 1.00", "N -1.41 -0.81 1.00", "B 1.26 2.20 0.67", "B -1.26 2.20 0.67", "B 1.28 -2.20 0.67", "B 2.54 -0.01 0.67", "B -1.28 -2.20 0.67", "B -2.54 -0.01 0.67", "N 2.51 1.45 0.64", "N -2.51 1.45 0.64", "N 0.00 -2.89 0.64"]}, {"charge": -1, "method": "HSE06", "net_spin_μB": 1, "structure": "One Rh lies 1.32 Å along the normal and 0.08 Å sideways from a site of B, with 3 N at 1.92 (×2) and 2.04 Å. The sheet bends by 1.0 Å across the cell.", "largest_moments_μB": ["Rh 0.73", "N 0.13"], "Bader_charges_e": ["Rh +0.68"], "one_electron_levels_in_the_gap_eV": {"HSE06": ["0.25: up, filled, 78% on N, 11% on B, 11% on Rh", "0.30: up, filled, 71% on N, 18% on Rh, 11% on B", "1.70: up, filled, 58% on Rh, 30% on N, 11% on B", "1.85: up, filled, 63% on Rh, 27% on N, 10% on B", "2.16: up, filled, 62% on Rh, 30% on N, 8% on B", "3.63: up, filled, 56% on Rh, 37% on N, 8% on B", "5.43: up, empty, 60% on Rh, 31% on N, 10% on B", "5.60: up, empty, 44% on Rh, 31% on N, 25% on B", "0.04: down, filled, 82% on N, 13% on B, 5% on Rh", "0.29: down, filled, 78% on N, 11% on B, 11% on Rh", "0.47: down, filled, 65% on N, 23% on Rh, 12% on B", "1.96: down, filled, 61% on Rh, 28% on N, 11% on B", "2.04: down, filled, 67% on Rh, 24% on N, 10% on B", "2.37: down, filled, 64% on Rh, 28% on N, 8% on B"], "r²SCAN+rVV10 with spin–orbit coupling": ["0.04: filled", "0.07: filled", "0.31 (×2): filled", "0.41: filled", "0.58: filled", "1.99: filled", "2.23 (×2): filled", "2.33: filled", "2.50: filled", "2.59: filled", "3.71: filled", "4.36: empty", "4.70: empty", "4.91: empty", "5.10: empty"]}, "charge_correction_eV": 0.91, "nearest_atoms": ["Rh 0.04 0.02 2.23", "N 1.39 -0.81 1.16", "N -0.01 1.63 1.16", "N -1.51 -0.87 1.24", "B 1.23 -2.18 0.81", "B -1.27 2.17 0.81", "B 2.50 -0.03 0.79", "B 1.22 2.19 0.78", "B -2.58 -0.07 0.83", "B -1.35 -2.20 0.83", "N -2.54 1.42 0.78", "N -0.05 -2.90 0.77", "N 2.48 1.44 0.71"]}], "run_times": ["r²SCAN+rVV10 single point in our DFT code (50 atoms): 9 s on 4 vCPUs (AMD EPYC).", "r²SCAN+rVV10 rough relaxations of the search, up to eight in turn, in our DFT code, 18 runs (50 atoms): 27 to 2,083 s each on 4 vCPUs (AMD EPYC 9755).", "relaxations with a learned potential, and not DFT (50 atoms): 7 s on one shared H100.", "r²SCAN+rVV10 single point in our DFT code, 5 runs (162 atoms): 28 to 169 s each on 16 vCPUs (AMD EPYC, AMD EPYC 9755, Intel Xeon 6975P-C).", "r²SCAN+rVV10 relaxation in our DFT code, 9 runs (162 atoms): 132 to 2,951 s each on 16 vCPUs (AMD EPYC 9755, Intel Xeon 6975P-C).", "HSE06 single point in our DFT code (162 atoms): 16 s on one H200.", "HSE06 relaxation in our DFT code, 7 runs (162 atoms): 20 to 41 s each on one H100.", "HSE06 search for a lower electronic state in our DFT code, 3 runs (162 atoms): 39 to 42 s each on one H100.", "r²SCAN+rVV10 search for a lower electronic state in our DFT code, 3 runs (162 atoms): 308 to 395 s each on 16 vCPUs (AMD EPYC 9755).", "screened hybrid single point in our DFT code (162 atoms): 33 s on one H200.", "screened hybrid single point with a search for a lower electronic state in our DFT code, 3 runs (162 atoms): 45 to 127 s each on one H100.", "rev-vdW-DF2 single point in our DFT code (162 atoms): 27 s on 16 vCPUs (AMD EPYC).", "rev-vdW-DF2 relaxation with a search for a lower electronic state in our DFT code, 3 runs (162 atoms): 169 to 449 s each on 16 vCPUs (AMD EPYC 9755, Intel Xeon 6975P-C).", "r²SCAN+rVV10 spin–orbit single point in our DFT code (162 atoms): 14 s on one H200.", "r²SCAN+rVV10 spin–orbit single point with a search for a lower electronic state in our DFT code, 3 runs (162 atoms): 16 to 30 s each on one H100."]}